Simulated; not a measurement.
{"formula": "LiMgAlF6", "space_group": "P321", "property": "effective masses", "method": {"name": "r²SCAN without spin–orbit coupling or phonons, as the bare bands' conductivity masses, averaged over each edge's carriers at 300 K", "program": "The DFT code and BoltzTraP2 26.3.1", "known_error": "We have no test on bands as narrow as its holes', whose masses depend strongly on the functional, and whose real carriers often hop as small polarons, while in our tests the electrons' masses of 12 semiconductors were 8% off HSE06's."}, "notes": ["A carrier's mass is the harmonic mean over directions.", "The distance to the next band is the least at one k-point, among the states within 0.1 eV of the edge.", "Coordinates of k are in the reciprocal axes of the conventional cell.", "The remaining notes are on the crystal's structure and ground state.", "The gap of a halide in r²SCAN is typically 25 to 35% too narrow, by our tests."], "structure": {"cell": {"a": 8.298, "c": 4.508}, "sites": [["Li", "3e", 0.298, 0, 0], ["Mg", "3f", 0.6404, 0, 0.5], ["Al", "1b", 0, 0, 0.5], ["Al", "2d", "1/3", "2/3", 0.0048], ["F", "6g", 0.0959, 0.8862, 0.2801], ["F", "6g", 0.1268, 0.5516, 0.2332], ["F", "6g", 0.2189, 0.7595, 0.7784]], "relaxed_in": "r²SCAN", "starting_structure": "a calculated one from the Materials Project"}, "values": {"electron_mass_mₑ": 0.58, "electron_masses_by_direction_mₑ": {"in the ab plane": 0.58, "along c": 0.59}, "electron_density_of_states_mass_mₑ": 0.58, "effective_density_of_conduction_states_at_300_K_per_cm3": 1.1e+19, "conduction_bottom_at": "Γ", "distance_to_the_next_conduction_band_eV": 2.69, "hole_mass_mₑ": 20, "hole_masses_by_direction_mₑ": {"in the ab plane": 27, "along c": 14}, "hole_density_of_states_mass_mₑ": 29, "effective_density_of_valence_states_at_300_K_per_cm3": 3.8e+21, "valence_top_at": "near k = (0.03, 0, 0.19)", "distance_to_the_next_valence_band_eV": 0.0}, "ground_state": {"method": "r²SCAN", "program": "dft", "energy_above_hull_meV_per_atom": 0, "magnetic_order": "none"}, "run_times": {"this_property": ["r²SCAN single point with band energies, 5 runs (27 atoms, 36 k-points): from 12 s (bands at 31 k-points) to 35 s (bands at 320 k-points) on 16 vCPUs (AMD EPYC), summing to 2.0 min.", "r²SCAN single point with band energies (27 atoms, 36 k-points, bands at 1 k-point): 13 s on 4 vCPUs (AMD EPYC).", "BoltzTraP2, band interpolation and Boltzmann transport (27 atoms, 12 bands, 315 irreducible k-points): 6 s on 4 vCPUs (AMD EPYC).", "Together these used 34 vCPU-minutes."]}}